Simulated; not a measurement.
{"formula": "Ba2CuIrO6", "space_group": "I4/mmm", "property": "band gap", "method": {"name": "HSE06, without phonons or spin–orbit coupling", "program": "dft", "known_error": "In our tests on 44 magnetic insulators of 3d metals, HSE06 missed the measured gap, mostly an edge of absorption, by 0.7 eV on average, and was usually too wide."}, "notes": ["Whether the gap is direct is judged in the zone of the magnetic cell, which is twice as large as the crystal's primitive cell and folds its bands.", "Spin–orbit coupling, which is left out, may change this gap.", "The remaining notes are on the crystal's structure and ground state.", "The magnetic orders were compared without spin–orbit coupling, which is strong on Ir, and can change which is lowest.", "r²SCAN can choose the wrong magnetic order, or give one to a crystal that really has none."], "caution": "Some of these results are doubtful; see the notes after them.", "values": {"band_gap_eV": 1.82, "gap_type": "indirect", "least_direct_gap_eV": 1.88, "band_gap_with_spin_orbit_eV": null}, "structure": {"cell": {"a": 5.548, "c": 8.625}, "sites": [["Ba", "4d", 0, 0.5, 0.25], ["Cu", "2a", 0, 0, 0], ["Ir", "2b", 0, 0, 0.5], ["O", "4e", 0, 0, 0.2766], ["O", "8h", 0.2517, 0.2517, 0]], "relaxed_in": "r²SCAN", "starting_structure": "a calculated one from the Alexandria database"}, "ground_state": {"method": "r²SCAN", "program": "dft", "energy_above_hull_meV_per_atom": 14, "band_gap_eV": 0.47, "band_gap_with_spin_orbit_eV": 0.4, "magnetic_order": "antiferromagnetic"}, "notes_on_the_results": {"notes": ["HSE06 can hold up moments and open a false gap in a compound of a 4d or 5d metal that is really a metal, as many ruthenates and molybdates are.", "HSE06 with spin–orbit coupling isn't set up here for magnets. The change that the coupling makes in r²SCAN would leave a gap of 1.76 eV, but what it does to this partly filled shell there needn't hold in HSE06."]}, "run_times": {"this_property": ["HSE06 single point with band energies (20 atoms, 24 k-points, bands at 7 k-points, spin-polarised): 81 s on 16 vCPUs (Intel Xeon)."]}}